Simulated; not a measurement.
{"formula": "Na2AgBiBr6", "space_group": "R3", "property": "electric field gradients and quadrupole couplings", "method": {"name": "r²SCAN+rVV10", "program": "dft", "known_error": "In our tests on 74 crystals, 83 quadrupole couplings of various elements lay typically 10% from the measured ones, and within 25% four times in five, though small ones can be far off."}, "notes": ["The gradients are for atoms at rest. Vzz is the tensor's principal value of largest size. A coupling is the size of eQVzz/h, for the isotope's tabulated quadrupole moment Q (Stone, IAEA, INDC(NDS)-0833, 2021, and for Bi arXiv:2503.19488). A site's number counts its element's sites in the structure's order. The gradients are calculated with harder PAW data than usual, which can change the gradients at elements other than Bi by about a tenth.", "Spin–orbit coupling is left out, which can move the gradients at and beside Bi. In our tests it moved some heavy elements' by next to nothing, and Bi's in Bi₂Se₃ by over half.", "The remaining notes are on the crystal's structure and ground state.", "r²SCAN+rVV10 puts Cu's and Ag's filled d levels too high, so such a compound's gap is typically 1 to 2 eV too narrow, and can close.", "With spin–orbit coupling a gap in r²SCAN+rVV10 is usually too narrow, so it needn't be nearer the real one than the gap without."], "values": {"sites": {"Na1": {"Vzz_1e21_V_per_m2": 0.072, "asymmetry": 0.0, "isotope": "23Na", "quadrupole_coupling_size_MHz": 0.181, "highest_NQR_line_MHz": 0.09}, "Na2": {"Vzz_1e21_V_per_m2": 0.24, "asymmetry": 0.0, "isotope": "23Na", "quadrupole_coupling_size_MHz": 0.616, "highest_NQR_line_MHz": 0.308}, "Ag": {"Vzz_1e21_V_per_m2": 0.42, "asymmetry": 0.0}, "Bi": {"Vzz_1e21_V_per_m2": 0.7, "asymmetry": 0.0, "Vzz_axis": "along c", "isotope": "209Bi", "quadrupole_coupling_size_MHz": 7.13, "highest_NQR_line_MHz": 1.19}, "Br1": {"Vzz_1e21_V_per_m2": 22.3, "asymmetry": 0.33, "isotope": "79Br", "quadrupole_coupling_size_MHz": 167, "highest_NQR_line_MHz": 84.9}, "Br2": {"Vzz_1e21_V_per_m2": 23.4, "asymmetry": 0.27, "isotope": "79Br", "quadrupole_coupling_size_MHz": 175, "highest_NQR_line_MHz": 88.4}}}, "structure": {"cell": {"a": 7.255, "c": 19.633}, "sites": [["Na", "3a", 0, 0, 0], ["Na", "3a", 0, 0, 0.4941], ["Ag", "3a", 0, 0, 0.1945], ["Bi", "3a", 0, 0, 0.6874], ["Br", "9b", 0.0253, 0.6746, 0.2624], ["Br", "9b", 0.0343, 0.3482, 0.7654]], "relaxed_in": "r²SCAN+rVV10", "starting_structure": "a calculated one from the Alexandria database"}, "ground_state": {"method": "r²SCAN+rVV10", "program": "dft", "energy_above_hull_meV_per_atom": 15, "magnetic_order": "none"}, "notes_on_the_results": {"notes": ["By Löwdin's projections, Bi's p orbital along the axis of Vzz holds 0.67 electrons, and the two across it 0.67 each on average. These counts move charge from anions to cations, so they compare only between sites with like neighbours, and to about 0.03 electron. In our tests an imbalance of under 0.2 electron followed the gradient poorly."]}, "run_times": {"this_property": ["r²SCAN+rVV10 single point with electric field gradients (10 atoms, 5×5×5 k-mesh, 800 eV cutoff): 61 s on 4 vCPUs (AMD EPYC).", "r²SCAN+rVV10 single point (10 atoms, 5×5×5 k-mesh): 30 s on 4 vCPUs (AMD EPYC).", "Together these used 6.1 vCPU-minutes."]}}